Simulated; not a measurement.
{"formula": "RbPtPaS3", "space_group": "Cmcm", "property": "electric field gradients and quadrupole couplings", "method": {"name": "r²SCAN+rVV10", "program": "dft", "known_error": "In our tests on 74 crystals, 83 quadrupole couplings of various elements lay typically 10% from the measured ones, and within 25% four times in five, though small ones can be far off."}, "notes": ["The gradients are for atoms at rest. Vzz is the tensor's principal value of largest size. A coupling is the size of eQVzz/h, for the isotope's tabulated quadrupole moment Q (Stone, IAEA, INDC(NDS)-0833, 2021). A site's number counts its element's sites in the structure's order.", "Spin–orbit coupling is left out, which can move the gradients at and beside Pt and Pa. In our tests it moved some heavy elements' by next to nothing, and Bi's in Bi₂Se₃ by over half.", "The remaining notes are on the crystal's structure and ground state.", "Few compounds of Pa have been made, so a missing competing phase is likelier than usual.", "The ground state's two gaps alone don't show whether spin–orbit coupling has inverted the bands.", "With spin–orbit coupling a gap in r²SCAN+rVV10 is usually too narrow, unless the bands are inverted, so it needn't be nearer the real one than the gap without."], "caution": "Some of these results are doubtful; see the notes after them.", "structure": {"cell": {"a": 3.969, "b": 14.463, "c": 10.084}, "sites": [["Rb", "4c", 0, 0.2545, 0.25], ["Pt", "4c", 0, 0.5325, 0.25], ["Pa", "4a", 0, 0, 0], ["S", "4c", 0, 0.9359, 0.25], ["S", "8f", 0, 0.3762, 0.5501]], "relaxed_in": "r²SCAN+rVV10", "starting_structure": "a calculated one from the Alexandria database"}, "values": {"sites": {"Rb": {"Vzz_1e21_V_per_m2": 2.66, "asymmetry": 0.84, "Vzz_axis": "along a", "isotope": "87Rb", "quadrupole_coupling_size_MHz": 8.57, "highest_NQR_line_MHz": 4.76}, "Pt": {"Vzz_1e21_V_per_m2": null}, "Pa": {"Vzz_1e21_V_per_m2": null}, "S1": {"Vzz_1e21_V_per_m2": 7.55, "asymmetry": 0.69, "isotope": "33S", "quadrupole_coupling_size_MHz": 12.7, "highest_NQR_line_MHz": 6.82}, "S2": {"Vzz_1e21_V_per_m2": 7.69, "asymmetry": 0.12, "isotope": "33S", "quadrupole_coupling_size_MHz": 12.9, "highest_NQR_line_MHz": 6.46}}}, "ground_state": {"method": "r²SCAN+rVV10", "program": "dft", "energy_above_hull_meV_per_atom": 10, "magnetic_order": "none"}, "notes_on_the_results": {"notes": ["In 10²¹ V/m², Vzz comes out as +4.76 (asymmetry 0.29) at Pt. That isn't given as a value, since it's what is left of large parts that cancel, on which our codes have disagreed.", "In 10²¹ V/m², Vzz comes out as +22.9 (asymmetry 0.11) at Pa. That isn't given as a value, since the f shell may be partly filled, and this calculation can't be relied on for which of its orbitals are filled.", "Where the asymmetry is near 1, Vzz's sign and axis say little.", "The remaining notes are on the crystal's structure and ground state.", "At its size, the gap in r²SCAN+rVV10 is typically 20 to 40% too narrow, by our tests, and can be under half the real one."]}, "run_times": {"this_property": ["r²SCAN+rVV10 single point with electric field gradients (12 atoms, 144 k-points): 97 s on 4 vCPUs (Intel Xeon)."]}}